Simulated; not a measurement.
{"formula": "SnBi3Sb4", "space_group": "Amm2", "property": "orbital make-up of the electronic states", "method": {"name": "r²SCAN+rVV10, with Löwdin's projections of the states", "program": "our DFT code", "known_error": "In our tests on 61 crystals, our DFT code and VASP agreed within 0.05 eV on a centre and 1 point on a share nine times in ten, but another choice of orbitals often changes a share by 10 to 60% of itself, and typically moves a centre by 0.1 eV, or by 0.3 for an early metal's d and 0.7 for a metal's p."}, "notes": ["Our DFT code projects the states on free atoms' orbitals, made orthogonal by Löwdin's method, and our own script averages over energy, so counts and shares are approximate.", "A shell's centre is the mean energy of the middle 80% of its filled states, over all its element's atoms, and its marks are the means around their 10% and 90% points. Its count includes its share of the bonds, so a formally empty shell has one too.", "Energies are from the Fermi level, and states are counted down to −17 eV. A shell may have gaps between its marks, so its centre is a mean and needn't be a level. Weight in a distant band can pull a mark far out, and the centre too.", "Densities of states are of both spins, and are converged to about 5%, except beside narrow peaks and in dips. Those at the Fermi level are averaged over about 0.1 eV, so beside a steep edge they take in its tail.", "The rest of the states lies in shells that aren't named, such as most elements' outer s, or in no orbital, as between the atoms.", "These states are calculated without spin–orbit coupling, which would split Bi 6p, Sb 5p and Sn 5p."], "values": {"filled_shells": {"Sn 5s": {"electrons_per_atom": 1.6, "centre_eV": -6.84, "lower_mark_eV": -10.1, "upper_mark_eV": -2.1}, "Sn 5p": {"electrons_per_atom": 2.4, "centre_eV": -3.16, "lower_mark_eV": null, "upper_mark_eV": -0.7}, "Bi 6s": {"electrons_per_atom": 1.9, "centre_eV": -10.92, "lower_mark_eV": -12.5, "upper_mark_eV": -5.4}, "Bi 6p": {"electrons_per_atom": 2.9, "centre_eV": -3.07, "lower_mark_eV": -7.9, "upper_mark_eV": -0.9}, "Sb 5s": {"electrons_per_atom": 1.7, "centre_eV": -8.97, "lower_mark_eV": -11.7, "upper_mark_eV": -4.4}, "Sb 5p": {"electrons_per_atom": 3.3, "centre_eV": -2.59, "lower_mark_eV": -7.0, "upper_mark_eV": -0.7}}, "states_at_the_fermi_level_per_eV_per_atom": 0.42, "mean_states_per_eV_per_atom_in_ranges_from_the_fermi_level": {"−1.5 to 0 eV": 0.56, "−0.3 to 0 eV": 0.37, "0 to 0.3 eV": 0.37, "0 to 1.5 eV": 0.38}, "shares_at_the_fermi_level_percent": {"Sb 5p": 48, "Bi 6p": 26, "Sn 5p": 9, "Sn 5s": 7, "Sb 5s": 5, "Bi 6s": 3, "the rest": 2}, "states_at_the_fermi_level_per_eV_per_atom_of_its_element": {"Sn 5s": 0.22, "Sn 5p": 0.32, "Bi 6s": 0.037, "Bi 6p": 0.28, "Sb 5s": 0.04, "Sb 5p": 0.4}}, "structure": {"cell": {"a": 4.374, "b": 12.459, "c": 9.392}, "sites": [["Sn", "2a", 0, 0, 0], ["Bi", "2a", 0, 0, 0.4988], ["Bi", "4e", 0.5, 0.2496, 0.2486], ["Sb", "2b", 0.5, 0, 0.2043], ["Sb", "2b", 0.5, 0, 0.7166], ["Sb", "4d", 0, 0.245, 0.9625]], "relaxed_in": "r²SCAN+rVV10", "starting_structure": "a calculated one from the Alexandria database"}, "ground_state": {"method": "r²SCAN+rVV10", "program": "our DFT code", "energy_above_hull_meV_per_atom": 24, "magnetic_order": "none"}, "notes_on_the_results": {"notes": ["Part of Sn 5p lies far down, among the s bands, which pull its lower mark down to −9.2 eV, so that isn't given as a value.", "Within 1.5 eV of the Fermi level the density of states, per eV and atom and averaged over about 0.1 eV, is highest (0.75) at −1.35 eV. Within 1.5 eV of the Fermi level it is lowest (0.048) at +0.50 eV."]}, "run_times": {"this_property": ["Our DFT code, r²SCAN+rVV10 single point with density of states (8 atoms, 200 k-points, 1,215-point k-mesh for the density of states): 48 s on 16 vCPUs (AMD EPYC)."]}}